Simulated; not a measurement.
{"formula": "ScTi3Ga3", "space_group": "P6_3/m", "property": "magnetic ground state among collinear orders", "method": {"name": "r²SCAN", "program": "dft", "known_error": "On metals with no moment on V to Ni or in an f shell in our tests, it told rightly whether a magnet has a net moment or is an antiferromagnet in 4 of 7, gave moments to 7 of 18 that have no magnetic order, and made weak magnets' moments several times too large. Its competing phases and elements may have used any of our builds. Put on one zero, their energies agreed within 0.13 meV per atom in nine of ten, but about one magnetic run in fifty ended in another state."}, "values": {"magnetic_order": "none", "kind_of_order_is_decided_in_this_method": true, "net_moment_μB_per_formula_unit": 0.0}, "structure": {"cell": {"a": 7.875, "c": 4.385}, "sites": [["Sc", "2c", "1/3", "2/3", 0.25], ["Ti", "6h", -0.0007, 0.2232, 0.25], ["Ga", "6h", 0.4537, 0.3806, 0.25]], "relaxed_in": "r²SCAN", "starting_structure": "a calculated one from the Alexandria database"}, "ground_state": {"method": "r²SCAN", "program": "dft", "energy_above_hull_meV_per_atom": 112}, "notes_on_the_results": {"notes": ["No lower state came from starting with parallel or opposed spins."]}}